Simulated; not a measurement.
{"formula": "CaPd2Ge2", "space_group": "P4/nmm", "property": "optical response and colour of a metal", "method": {"name": "r²SCAN", "program": "dft", "known_error": "In our tests on 21 metals, its reflectance near 633 nm missed the measured one by 4 percentage points in the median, but by 19 to 28 in copper, TiN and AuAl₂, and in an earlier test by 38 in VN."}, "notes": ["The spectrum is that of independent particles, without local fields or spin–orbit coupling. The free electrons' damping isn't calculated, but taken as 0.1 eV. The transitions between bands are smeared by 0.1 eV, and their lifetimes, which would smooth peaks and dips, are left out.", "A reflectance is a flat surface's at normal incidence, and the colour is that of its mirror reflection in daylight. They and ε are means over polarisations. The film is free-standing and has that mean ε, and the sunlight is AM1.5G. The sphere is far smaller than the wavelength, and a value for a range is a mean over photon energy.", "The lowest plasmon is taken as the first energy at which ε₁ rises through zero with an ε₂ under 2, or under 5 if that zero is sharp. The strongest peak of energy loss can lie far higher. Over 8 eV ε₁ often grazes zero, so the plasmon can be many eV wide, and another zero could have counted. Its energy hasn't been tested against measurement."], "caution": "The crystal's structure or ground state is in some doubt; see the notes after the results.", "values": {"unscreened_plasma_energy_of_free_electrons_eV": 5.33, "least_unscreened_plasma_energy_over_polarisations_eV": 3.48, "polarisation_of_plasmon_and_onset": "across c", "lowest_plasmon_eV": 13.0, "interband_onset_eV": null, "reflectance_percent": {"450 nm": 49, "550 nm": 68, "633 nm": 72, "650 nm": 73}, "permittivity_at_633_nm": {"ε1": -12, "ε2": 11}, "interband_ε2": {"0.5 eV": 43, "0.75 eV": 61, "1 eV": 42, "1.25 eV": 30, "1.5 eV": 18, "2 eV": 9.9, "3 eV": 4.4, "5 eV": 7.0}, "plasmonic_quality_−ε1/ε2_at_633_nm": 1.1, "colour_CIELAB": {"L*": 86, "a*": -3, "b*": 16, "C*": 16}, "sunlight_absorbed_by_an_opaque_piece_percent": 30, "daylight_through_a_10_nm_film_percent": 42, "width_of_hyperbolic_range_eV": 0.0, "absorption_of_a_small_sphere_in_water_um2_per_um3": {"400 to 700 nm": 37, "700 to 1350 nm": 3.5}, "mean_interband_ε2_from_800_to_2500_nm": 40}, "structure": {"origin_choice": 2, "cell": {"a": 4.265, "c": 10.322}, "sites": [["Ca", "2c", 0.25, 0.25, 0.2528], ["Pd", "2a", 0.75, 0.25, 0], ["Pd", "2c", 0.25, 0.25, 0.6324], ["Ge", "2b", 0.75, 0.25, 0.5], ["Ge", "2c", 0.25, 0.25, 0.8718]], "relaxed_in": "r²SCAN", "starting_structure": "a calculated one from the Alexandria database"}, "ground_state": {"method": "r²SCAN", "program": "dft", "energy_above_hull_meV_per_atom": 32, "magnetic_order": "none"}, "notes_on_the_results": {"notes": ["The free electrons' plasma energy is 5.33 eV (6.0 across c and 3.5 along c). The plasmon is given for light polarised across c, where the crystal conducts best. That polarisation's ε₁ first rises through zero at 3.16 eV, but with an ε₂ of 5.2 that is too damped to count as a plasmon. The lowest zero that is sharp, or has little loss, is the plasmon at 13.00 eV. By axis, the lowest plasmons are: none under 8 eV (a zero at 3.16 eV is too damped) across c and 3.21 eV (a zero at 0.50 eV is too damped) along c.", "Up to 8 eV, the mean ε₂ of the transitions between bands has local peaks of 61 at 0.8 eV and 7.0 at 5.0 eV. For light polarised across c, the ε₂ of the transitions between bands is already over 1 at 0.3 eV, the lowest energy that is looked at, so no onset is given. A clear window, in which it stays under 1 just above the plasmon, is looked for only where the plasmon lies under 5 eV.", "Between 0.5 and 5 eV, a small sphere of it in water absorbs with its most prominent peak at 2.86 eV, where its cross-section for each volume is 63 μm² per μm³ and ε is −3.4 + 4.0i for the polarisation that absorbs most. The sphere's plasmon needs ε₁ near −3.5 and a small ε₂.", "From 5.10 eV to 5.55 eV, ε₁ is negative for one polarisation and positive for another, and that is the widest of several such stretches. But to count as hyperbolic it has to be larger in size than ε₂ in both, and no such range is 0.05 eV wide. Within that stretch it comes nearest at 5.42 eV, where ε is 0.46 + 6.8i across c and −0.53 + 7.4i along c.", "The remaining notes are on the crystal's structure and ground state.", "The crystal lies 32 meV per atom above another structure of this formula, one from the Materials Project in space group I4/mmm."]}, "run_times": {"this_property": ["r²SCAN single point with independent-particle optics (10 atoms, 294 k-points, 147-point k-mesh for the optics, 163 bands, k·p interpolation between the k-points): 1.9 min on 4 vCPUs (Intel Xeon)."]}}